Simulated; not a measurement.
{"formula": "TiPtZn", "space_group": "P6_3/mmc", "property": "electric field gradients and quadrupole couplings", "method": {"name": "r²SCAN", "program": "dft", "known_error": "These runs use the DFT code's usual PAW data, as the ground state did."}, "notes": ["The gradients are for atoms at rest. Vzz is the tensor's principal value of largest size. A coupling is the size of eQVzz/h, for the isotope's tabulated quadrupole moment Q (Stone, IAEA, INDC(NDS)-0833, 2021).", "Spin–orbit coupling is left out, which can move the gradients at and beside Pt. In our tests it moved some heavy elements' by next to nothing, and Bi's in Bi₂Se₃ by over half.", "We haven't compared a gradient at Pt with measurement, so the known error doesn't cover it."], "caution": "Some of these results are doubtful; see the notes after them.", "structure": {"cell": {"a": 4.394, "c": 5.316}, "sites": [["Ti", "2a", 0, 0, 0], ["Pt", "2c", "1/3", "2/3", 0.25], ["Zn", "2d", "1/3", "2/3", 0.75]], "relaxed_in": "r²SCAN", "starting_structure": "a calculated one, made by putting other elements into a structure from the Materials Project or the Crystallography Open Database and relaxing it with the learned potential PET-OMat"}, "values": {"sites": {"Ti": {"Vzz_1e21_V_per_m2": 0.42, "asymmetry": 0.07, "isotope": "49Ti", "quadrupole_coupling_size_MHz": 2.48, "highest_NQR_line_MHz": 0.532}, "Pt": {"Vzz_1e21_V_per_m2": 23.3, "asymmetry": 0.0, "Vzz_axis": "along c (towards a neighbouring Zn)"}, "Zn": {"Vzz_1e21_V_per_m2": 4.42, "asymmetry": 0.01, "isotope": "67Zn", "quadrupole_coupling_size_MHz": 13.0, "highest_NQR_line_MHz": 3.91}}}, "ground_state": {"method": "r²SCAN", "program": "dft", "energy_above_hull_meV_per_atom": 36, "magnetic_order": "antiferromagnetic"}, "notes_on_the_results": {"notes": ["By Löwdin's projections in the DFT code, Pt's d orbitals hold 9.14 electrons, and dxy + dx²−y² − (dxz + dyz)/2 − dz² is −0.08, with z along the axis of Vzz. These counts move charge from anions to cations, so they compare only between sites with like neighbours, and to about 0.03 electron. A positive imbalance makes Vzz more positive, but uneven p orbitals, which aren't counted, often outweigh it.", "The gradient at Pt is what is left of large parts that cancel.", "At Ti and Zn, a coarser mesh of k-points may change the gradient by up to a quarter, or by 0.04 × 10²¹ V/m² where it is small.", "The gradients are those of the magnetic state, whose order, uneven filling of the orbitals or slight distortion can give a site a gradient or an asymmetry that the structure's symmetry forbids. Where it makes a site's atoms differ, the largest is given. Vzz runs from +21.7 to +23.3 at Pt. An NQR line leaves out the hyperfine field of that order, which would split it.", "The remaining notes are on the crystal's structure and ground state.", "The crystal lies 36 meV per atom above another structure of this formula, one built by analogy with a form of TiNiZn, in space group Cmcm.", "Only some starts reach its moments, and DFT often gives such a metal moments that the real one lacks, so this one's may not be real.", "In its magnetic order, a distortion shifts atoms by up to 0.02 Å, which is averaged out in the structure that is given."]}, "run_times": {"this_property": ["r²SCAN single point with electric field gradients (12 atoms, 1,080 k-points, spin-polarised): 2.0 min on 16 vCPUs (Intel Xeon).", "r²SCAN single point with electric field gradients on a coarser k-mesh as a check (12 atoms, 540 k-points, spin-polarised): 2.9 min on 4 vCPUs (Intel Xeon).", "r²SCAN single point (12 atoms, 864 k-points, spin-polarised): 2.0 min on 16 vCPUs (AMD EPYC).", "Together these used 75 vCPU-minutes."]}}